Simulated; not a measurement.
{"material": "amorphous B₀.₉Ti₀.₁O₁.₅₅ on 4H-SiC", "family": "amorphous insulators on GaN and silicon carbide", "design": {"channel": "4H-SiC", "host": "B", "guest": "Ti", "share": 0.1, "nitrogen": 0}, "what": "one periodic stack of amorphous B₀.₉Ti₀.₁O₁.₅₅ and 4H-SiC(0001), with two interfaces", "formula": "Ti5B42C120H24O85Si120", "method": "Quenched from the melt with the learned potential PET-MAD, and partly relaxed in r²SCAN with the channel's inner planes held. The barriers use this stack's line-up, HSE06 edges for the channel, and dielectric-dependent PBE0 edges for the vibrating glass. The channel is two mirrored halves, whose backs are capped with hydrogen and face each other across a gap.", "check_against_measurements": {"summary": "Barriers for holes were compared with 18 photoemission values from three groups, mostly of simple oxides on GaN. A change of insulator within one group's values was 0.63 eV off, against 1.03 eV for predicting no change, but among the metal oxides alone it was hardly better than predicting no change. Barriers for electrons failed the same check (1.6 eV off, no better than no change), and oxynitrides, the interface's own dipole and the other properties are unchecked.", "properties": {"barrier for holes": {"bar": "missed, with an error in a change of 0.63 eV, where 0.5 was allowed and predicting no change gives 1.03", "least_change_taken_as_resolved": "0.65 eV"}}, "failed": {"barrier for electrons": "an error in a change of 1.63 eV, against a bar of 0.50 and 1.60 for predicting no change"}}, "known_limit": "Against 12 measured cases on GaN and SiC, ten of this method's conduction edges were within about 0.8 eV, as often high as low. MgO's was about 3 eV too low, and that of an oxide of Al and Ti 1.5 eV too high. So a change in the barrier for electrons between insulators was no better than predicting none.", "caveats": ["By our own rule, a cell is partly crystallised if its cations' strongest Bragg peak is over half a perfect crystal's. Glassy ones have 0.15 to 0.4 of it, and some lie between.", "The hybrid's gaps of these glasses can miss those of real films by about 2 eV either way. Silica's is 9.9 eV against a measured 8.9 (Afanas'ev and Stesmans, 2000), and MgO's barriers on GaN are 2.3 eV for holes and 0.1 for electrons, against a measured 1.2 and 2.8 (Supardan and colleagues, 2019)."], "quench_ps": 13.8, "partly_crystallised": false, "strongest_bragg_peak_of_the_cations": 0.168, "barriers_ev": {"electrons": 2.363, "holes": 3.171}, "r2scan_gap_at_one_k_point_ev": 3.097, "largest_force_left_ev_angstrom": 0.151, "structure_from_learned_potential": {"lattice_angstrom": [[9.228, 5.328, 0.0], [-9.228, 5.328, 0.0], [0.0, 0.0, 47.479]], "sites_fractional": [["Si", 0.9994, 0.5035, 0.5767], ["Si", 0.1602, 0.8329, 0.5775], ["Si", 0.0003, 0.002, 0.576], ["Si", 0.1684, 0.3384, 0.5763], ["Si", 0.3342, 0.6745, 0.5761], ["Si", 0.3306, 0.1671, 0.578], ["Si", 0.49, 0.4988, 0.5767], ["Si", 0.6672, 0.831, 0.5762], ["Si", 0.4972, 0.9962, 0.577], ["Si", 0.6629, 0.3335, 0.5778], ["Si", 0.8253, 0.6674, 0.5767], ["Si", 0.8341, 0.1689, 0.5785], ["C", 0.1657, 0.6701, 0.5637], ["C", 0.3303, 0.9996, 0.5649], ["C", 0.1669, 0.1696, 0.5637], ["C", 0.3305, 0.5055, 0.5629], ["C", 0.5027, 0.8352, 0.5631], ["C", 0.4964, 0.3338, 0.5645], ["C", 0.6597, 0.6625, 0.563], ["C", 0.8323, 0.0014, 0.5642], ["C", 0.6644, 0.1664, 0.5652], ["C", 0.83, 0.501, 0.5647], ["C", 0.9952, 0.832, 0.5637], ["C", 0.9993, 0.3351, 0.5643], ["Si", 0.1665, 0.6673, 0.524], ["Si", 0.3326, 1.0, 0.5245], ["Si", 0.167, 0.1672, 0.5241], ["Si", 0.333, 0.5013, 0.5237], ["Si", 0.5007, 0.8336, 0.5237], ["Si", 0.4993, 0.3333, 0.5244], ["Si", 0.6651, 0.6655, 0.5237], ["Si", 0.833, 0.0005, 0.5243], ["Si", 0.6663, 0.1665, 0.5247], ["Si", 0.8325, 0.5001, 0.5244], ["Si", 0.9992, 0.8328, 0.524], ["Si", 0.9998, 0.3335, 0.5244], ["C", 0.1667, 0.5, 0.511], ["C", 0.3333, 0.8333, 0.511], ["C", 0.1667, 1.0, 0.511], ["C", 0.3333, 0.3333, 0.511], ["C", 0.5, 0.6667, 0.511], ["C", 0.5, 0.1667, 0.511], ["C", 0.6667, 0.5, 0.511], ["C", 0.8333, 0.8333, 0.511], ["C", 0.6667, 1.0, 0.511], ["C", 0.8333, 0.3333, 0.511], ["C", 0.0, 0.6667, 0.511], ["C", 0.0, 0.1667, 0.511], ["Si", 0.1667, 0.5, 0.4711], ["Si", 0.3333, 0.8333, 0.4711], ["Si", 0.1667, 1.0, 0.4711], ["Si", 0.3333, 0.3333, 0.4711], ["Si", 0.5, 0.6667, 0.4711], ["Si", 0.5, 0.1667, 0.4711], ["Si", 0.6667, 0.5, 0.4711], ["Si", 0.8333, 0.8333, 0.4711], ["Si", 0.6667, 1.0, 0.4711], ["Si", 0.8333, 0.3333, 0.4711], ["Si", 0.0, 0.6667, 0.4711], ["Si", 0.0, 0.1667, 0.4711], ["C", 0.1667, 0.6667, 0.4578], ["C", 0.3333, 0.0, 0.4578], ["C", 0.1667, 0.1667, 0.4578], ["C", 0.3333, 0.5, 0.4578], ["C", 0.5, 0.8333, 0.4578], ["C", 0.5, 0.3333, 0.4578], ["C", 0.6667, 0.6667, 0.4578], ["C", 0.8333, 0.0, 0.4578], ["C", 0.6667, 0.1667, 0.4578], ["C", 0.8333, 0.5, 0.4578], ["C", 0.0, 0.8333, 0.4578], ["C", 0.0, 0.3333, 0.4578], ["Si", 0.1667, 0.6667, 0.4181], ["Si", 0.3333, 0.0, 0.4181], ["Si", 0.1667, 0.1667, 0.4181], ["Si", 0.3333, 0.5, 0.4181], ["Si", 0.5, 0.8333, 0.4181], ["Si", 0.5, 0.3333, 0.4181], ["Si", 0.6667, 0.6667, 0.4181], ["Si", 0.8333, 0.0, 0.4181], ["Si", 0.6667, 0.1667, 0.4181], ["Si", 0.8333, 0.5, 0.4181], ["Si", 0.0, 0.8333, 0.4181], ["Si", 0.0, 0.3333, 0.4181], ["C", 1.0, 0.5, 0.405], ["C", 0.1667, 0.8333, 0.405], ["C", 0.0, 0.0, 0.405], ["C", 0.1667, 0.3333, 0.405], ["C", 0.3333, 0.6667, 0.405], ["C", 0.3333, 0.1667, 0.405], ["C", 0.5, 0.5, 0.405], ["C", 0.6667, 0.8333, 0.405], ["C", 0.5, 1.0, 0.405], ["C", 0.6667, 0.3333, 0.405], ["C", 0.8333, 0.6667, 0.405], ["C", 0.8333, 0.1667, 0.405], ["Si", 1.0, 0.5, 0.3651], ["Si", 0.1667, 0.8333, 0.3651], ["Si", 0.0, 0.0, 0.3651], ["Si", 0.1667, 0.3333, 0.3651], ["Si", 0.3333, 0.6667, 0.3651], ["Si", 0.3333, 0.1667, 0.3651], ["Si", 0.5, 0.5, 0.3651], ["Si", 0.6667, 0.8333, 0.3651], ["Si", 0.5, 1.0, 0.3651], ["Si", 0.6667, 0.3333, 0.3651], ["Si", 0.8333, 0.6667, 0.3651], ["Si", 0.8333, 0.1667, 0.3651], ["C", 0.1667, 0.6667, 0.3518], ["C", 0.3333, 0.0, 0.3518], ["C", 0.1667, 0.1667, 0.3518], ["C", 0.3333, 0.5, 0.3518], ["C", 0.5, 0.8333, 0.3518], ["C", 0.5, 0.3333, 0.3518], ["C", 0.6667, 0.6667, 0.3518], ["C", 0.8333, 0.0, 0.3518], ["C", 0.6667, 0.1667, 0.3518], ["C", 0.8333, 0.5, 0.3518], ["C", 0.0, 0.8333, 0.3518], ["C", 0.0, 0.3333, 0.3518], ["H", 0.1667, 0.6667, 0.3292], ["H", 0.3333, 0.0, 0.3292], ["H", 0.1667, 0.1667, 0.3292], ["H", 0.3333, 0.5, 0.3292], ["H", 0.5, 0.8333, 0.3292], ["H", 0.5, 0.3333, 0.3292], ["H", 0.6667, 0.6667, 0.3292], ["H", 0.8333, 0.0, 0.3292], ["H", 0.6667, 0.1667, 0.3292], ["H", 0.8333, 0.5, 0.3292], ["H", 0.0, 0.8333, 0.3292], ["H", 0.0, 0.3333, 0.3292], ["Si", 0.9981, 0.4974, 0.0003], ["Si", 0.1705, 0.8332, 0.0026], ["Si", 0.0008, 0.9976, 0.9996], ["Si", 0.173, 0.342, 1.0], ["Si", 0.3327, 0.6636, 0.0014], ["Si", 0.3328, 0.1676, 0.9998], ["Si", 0.5069, 0.502, 0.0011], ["Si", 0.6652, 0.8373, 0.9986], ["Si", 0.498, 0.0012, 0.9998], ["Si", 0.6653, 0.3392, 0.0002], ["Si", 0.8415, 0.6767, 0.9993], ["Si", 0.8384, 0.1753, 0.9996], ["C", 0.1654, 0.6631, 0.0139], ["C", 0.3348, 0.0035, 0.0139], ["C", 0.1659, 0.1693, 0.0118], ["C", 0.3397, 0.5018, 0.0142], ["C", 0.4988, 0.8345, 0.0129], ["C", 0.4989, 0.3329, 0.0142], ["C", 0.6716, 0.673, 0.0123], ["C", 0.8343, 0.0036, 0.0115], ["C", 0.6676, 0.1704, 0.012], ["C", 0.8341, 0.5047, 0.0125], ["C", 0.0041, 0.8363, 0.0146], ["C", 0.0041, 0.3361, 0.0139], ["Si", 0.166, 0.6654, 0.0534], ["Si", 0.3339, 0.0011, 0.0534], ["Si", 0.1663, 0.1671, 0.0525], ["Si", 0.3345, 0.5, 0.0535], ["Si", 0.4999, 0.8336, 0.0529], ["Si", 0.4995, 0.3328, 0.0534], ["Si", 0.6678, 0.6682, 0.0526], ["Si", 0.8334, 0.0006, 0.0523], ["Si", 0.6667, 0.1674, 0.0526], ["Si", 0.8335, 0.5012, 0.0528], ["Si", 0.0003, 0.8336, 0.0536], ["Si", 0.0009, 0.3337, 0.0533], ["C", 0.1667, 0.5, 0.0662], ["C", 0.3333, 0.8333, 0.0662], ["C", 0.1667, 1.0, 0.0662], ["C", 0.3333, 0.3333, 0.0662], ["C", 0.5, 0.6667, 0.0662], ["C", 0.5, 0.1667, 0.0662], ["C", 0.6667, 0.5, 0.0662], ["C", 0.8333, 0.8333, 0.0662], ["C", 0.6667, 1.0, 0.0662], ["C", 0.8333, 0.3333, 0.0662], ["C", 0.0, 0.6667, 0.0662], ["C", 0.0, 0.1667, 0.0662], ["Si", 0.1667, 0.5, 0.1061], ["Si", 0.3333, 0.8333, 0.1061], ["Si", 0.1667, 1.0, 0.1061], ["Si", 0.3333, 0.3333, 0.1061], ["Si", 0.5, 0.6667, 0.1061], ["Si", 0.5, 0.1667, 0.1061], ["Si", 0.6667, 0.5, 0.1061], ["Si", 0.8333, 0.8333, 0.1061], ["Si", 0.6667, 1.0, 0.1061], ["Si", 0.8333, 0.3333, 0.1061], ["Si", 0.0, 0.6667, 0.1061], ["Si", 0.0, 0.1667, 0.1061], ["C", 0.1667, 0.6667, 0.1193], ["C", 0.3333, 0.0, 0.1193], ["C", 0.1667, 0.1667, 0.1193], ["C", 0.3333, 0.5, 0.1193], ["C", 0.5, 0.8333, 0.1193], ["C", 0.5, 0.3333, 0.1193], ["C", 0.6667, 0.6667, 0.1193], ["C", 0.8333, 0.0, 0.1193], ["C", 0.6667, 0.1667, 0.1193], ["C", 0.8333, 0.5, 0.1193], ["C", 0.0, 0.8333, 0.1193], ["C", 0.0, 0.3333, 0.1193], ["Si", 0.1667, 0.6667, 0.1591], ["Si", 0.3333, 0.0, 0.1591], ["Si", 0.1667, 0.1667, 0.1591], ["Si", 0.3333, 0.5, 0.1591], ["Si", 0.5, 0.8333, 0.1591], ["Si", 0.5, 0.3333, 0.1591], ["Si", 0.6667, 0.6667, 0.1591], ["Si", 0.8333, 0.0, 0.1591], ["Si", 0.6667, 0.1667, 0.1591], ["Si", 0.8333, 0.5, 0.1591], ["Si", 0.0, 0.8333, 0.1591], ["Si", 0.0, 0.3333, 0.1591], ["C", 1.0, 0.5, 0.1722], ["C", 0.1667, 0.8333, 0.1722], ["C", 0.0, 0.0, 0.1722], ["C", 0.1667, 0.3333, 0.1722], ["C", 0.3333, 0.6667, 0.1722], ["C", 0.3333, 0.1667, 0.1722], ["C", 0.5, 0.5, 0.1722], ["C", 0.6667, 0.8333, 0.1722], ["C", 0.5, 1.0, 0.1722], ["C", 0.6667, 0.3333, 0.1722], ["C", 0.8333, 0.6667, 0.1722], ["C", 0.8333, 0.1667, 0.1722], ["Si", 1.0, 0.5, 0.2121], ["Si", 0.1667, 0.8333, 0.2121], ["Si", 0.0, 0.0, 0.2121], ["Si", 0.1667, 0.3333, 0.2121], ["Si", 0.3333, 0.6667, 0.2121], ["Si", 0.3333, 0.1667, 0.2121], ["Si", 0.5, 0.5, 0.2121], ["Si", 0.6667, 0.8333, 0.2121], ["Si", 0.5, 1.0, 0.2121], ["Si", 0.6667, 0.3333, 0.2121], ["Si", 0.8333, 0.6667, 0.2121], ["Si", 0.8333, 0.1667, 0.2121], ["C", 0.1667, 0.6667, 0.2254], ["C", 0.3333, 0.0, 0.2254], ["C", 0.1667, 0.1667, 0.2254], ["C", 0.3333, 0.5, 0.2254], ["C", 0.5, 0.8333, 0.2254], ["C", 0.5, 0.3333, 0.2254], ["C", 0.6667, 0.6667, 0.2254], ["C", 0.8333, 0.0, 0.2254], ["C", 0.6667, 0.1667, 0.2254], ["C", 0.8333, 0.5, 0.2254], ["C", 0.0, 0.8333, 0.2254], ["C", 0.0, 0.3333, 0.2254], ["H", 0.1667, 0.6667, 0.2479], ["H", 0.3333, 0.0, 0.2479], ["H", 0.1667, 0.1667, 0.2479], ["H", 0.3333, 0.5, 0.2479], ["H", 0.5, 0.8333, 0.2479], ["H", 0.5, 0.3333, 0.2479], ["H", 0.6667, 0.6667, 0.2479], ["H", 0.8333, 0.0, 0.2479], ["H", 0.6667, 0.1667, 0.2479], ["H", 0.8333, 0.5, 0.2479], ["H", 0.0, 0.8333, 0.2479], ["H", 0.0, 0.3333, 0.2479], ["O", 0.7303, 0.3663, 0.8444], ["O", 0.1918, 0.3755, 0.9655], ["O", 0.327, 0.2747, 0.7935], ["O", 0.9179, 0.71, 0.8717], ["O", 0.6897, 0.6961, 0.6522], ["O", 0.5189, 0.9807, 0.6945], ["O", 0.7366, 0.8685, 0.756], ["B", 0.3506, 0.5322, 0.677], ["B", 0.4585, 0.2847, 0.7894], ["O", 0.9004, 0.9551, 0.6992], ["B", 0.1896, 0.8583, 0.9413], ["O", 0.556, 0.3339, 0.811], ["B", 0.9065, 0.3386, 0.9515], ["O", 0.5846, 0.5431, 0.7509], ["O", 0.0235, 0.8748, 0.6493], ["O", 0.846, 0.1784, 0.6123], ["B", 0.0199, 0.5393, 0.6387], ["O", 0.3696, 0.736, 0.8261], ["O", 0.2289, 0.1663, 0.9213], ["B", 0.3677, 0.634, 0.8087], ["B", 0.4393, 0.0468, 0.7006], ["B", 0.2353, 0.0747, 0.6846], ["B", 0.3548, 0.1843, 0.6405], ["B", 0.2568, 0.5285, 0.7243], ["O", 0.4055, 0.8335, 0.6536], ["O", 0.8509, 0.2063, 0.9654], ["O", 0.7551, 0.7035, 0.8029], ["Ti", 0.8727, 0.2365, 0.6502], ["O", 0.7545, 0.7696, 0.8507], ["O", 0.5627, 0.9348, 0.8656], ["O", 0.3104, 0.4616, 0.652], ["O", 0.9369, 0.0449, 0.6517], ["O", 0.9392, 0.3727, 0.7485], ["O", 0.1494, 0.8312, 0.6118], ["B", 0.9507, 0.5433, 0.7999], ["B", 0.862, 0.0575, 0.9041], ["B", 0.3441, 0.2196, 0.9383], ["B", 0.8556, 0.9994, 0.7521], ["B", 0.9744, 0.8402, 0.9531], ["O", 0.745, 0.3848, 0.8938], ["O", 0.4787, 0.6762, 0.79], ["O", 0.0017, 0.4264, 0.6548], ["Ti", 0.3878, 0.7686, 0.8631], ["O", 0.9985, 0.4948, 0.8849], ["O", 0.0081, 0.123, 0.9049], ["B", 0.017, 0.0109, 0.7174], ["B", 0.9551, 0.2597, 0.7569], ["O", 0.22, 0.3421, 0.891], ["B", 0.4123, 0.8338, 0.625], ["O", 0.8711, 0.7089, 0.9649], ["O", 0.7964, 0.0944, 0.8841], ["O", 0.4587, 0.4923, 0.6113], ["O", 0.01, 0.6073, 0.8251], ["B", 0.899, 0.0703, 0.8265], ["B", 0.605, 0.7311, 0.6683], ["B", 0.5162, 0.8977, 0.673], ["O", 0.8438, 0.1206, 0.7543], ["O", 0.2688, 0.5275, 0.9243], ["O", 0.523, 0.49, 0.9667], ["O", 0.4226, 0.3319, 0.7258], ["Ti", 0.0448, 0.6514, 0.8621], ["O", 0.4868, 0.9967, 0.9658], ["O", 0.0007, 0.9685, 0.9656], ["O", 0.6575, 0.333, 0.6119], ["B", 0.0515, 0.5109, 0.7545], ["O", 0.046, 0.6673, 0.6504], ["B", 0.7109, 0.4227, 0.8686], ["O", 0.3244, 0.1656, 0.6123], ["O", 0.786, 0.9488, 0.9236], ["O", 0.3135, 0.0048, 0.6862], ["B", 0.6976, 0.3829, 0.8168], ["O", 0.9897, 0.0125, 0.7452], ["B", 0.8969, 0.0454, 0.6795], ["O", 0.4832, 0.9666, 0.6114], ["B", 0.4445, 0.9253, 0.9404], ["B", 0.7204, 0.7268, 0.6245], ["B", 0.0707, 0.7898, 0.6366], ["O", 0.0848, 0.2892, 0.7687], ["O", 0.4916, 0.2384, 0.7652], ["O", 0.3286, 0.1635, 0.9655], ["O", 0.9798, 0.47, 0.9658], ["O", 0.0128, 0.0047, 0.6096], ["O", 0.3164, 0.8965, 0.9275], ["B", 0.7788, 0.6682, 0.8637], ["B", 0.9967, 0.9759, 0.6374], ["O", 0.7686, 0.0529, 0.8355], ["B", 0.6606, 0.8985, 0.9382], ["O", 0.8975, 0.9484, 0.8162], ["O", 0.8913, 0.3347, 0.9235], ["O", 0.8692, 0.1536, 0.6846], ["O", 0.6297, 0.87, 0.6698], ["B", 0.4654, 0.24, 0.7372], ["O", 0.4925, 0.627, 0.6836], ["O", 0.1957, 0.3588, 0.6104], ["O", 0.5399, 0.8958, 0.927], ["O", 0.3476, 0.5928, 0.8781], ["O", 0.8029, 0.677, 0.6111], ["O", 0.0247, 0.1983, 0.8249], ["O", 0.3566, 0.5101, 0.7388], ["O", 0.6732, 0.8104, 0.6106], ["O", 0.1739, 0.573, 0.7384], ["B", 0.3248, 0.4417, 0.6246], ["O", 0.3454, 0.7028, 0.6107], ["O", 0.8053, 0.4436, 0.7971], ["O", 0.2585, 0.4938, 0.811], ["O", 0.2445, 0.5088, 0.6957], ["O", 0.3203, 0.6394, 0.9673], ["O", 0.6707, 0.5279, 0.8671], ["O", 0.2444, 0.1468, 0.6598], ["B", 0.6192, 0.2722, 0.6381], ["O", 0.4897, 0.1495, 0.7208], ["B", 0.5584, 0.3951, 0.9538], ["B", 0.4539, 0.4619, 0.7379], ["B", 0.1522, 0.2141, 0.9057], ["Ti", 0.1781, 0.3069, 0.8012], ["O", 0.1831, 0.823, 0.9692], ["B", 0.2778, 0.4853, 0.8974], ["B", 0.8797, 0.4059, 0.9005], ["O", 0.4795, 0.3264, 0.9303], ["O", 0.1541, 0.07, 0.7071], ["Ti", 0.6394, 0.6979, 0.774], ["O", 0.0018, 0.5185, 0.6103], ["O", 0.0635, 0.8463, 0.9311], ["O", 0.6557, 0.8407, 0.9645], ["O", 0.7073, 0.2425, 0.6536], ["B", 0.8019, 0.808, 0.8233], ["B", 0.2597, 0.5112, 0.9522], ["O", 0.4913, 0.2416, 0.6506], ["B", 0.7063, 0.0253, 0.8617], ["O", 0.6523, 0.3569, 0.9658], ["O", 0.042, 0.5849, 0.777], ["O", 0.2293, 0.7854, 0.8698]]}, "structure_after_r2scan": {"lattice_angstrom": [[9.228, 5.328, 0.0], [-9.228, 5.328, 0.0], [0.0, 0.0, 47.479]], "sites_fractional": [["Si", 0.0002, 0.5024, 0.5767], ["Si", 0.1616, 0.8321, 0.5774], ["Si", 0.0019, 0.001, 0.5763], ["Si", 0.17, 0.3373, 0.5762], ["Si", 0.3355, 0.6728, 0.5764], ["Si", 0.3332, 0.1659, 0.5779], ["Si", 0.4922, 0.4969, 0.5758], ["Si", 0.6692, 0.8283, 0.5768], ["Si", 0.4985, 0.9946, 0.5773], ["Si", 0.6651, 0.3335, 0.577], ["Si", 0.828, 0.6654, 0.5758], ["Si", 0.8346, 0.1678, 0.5788], ["C", 0.1668, 0.6688, 0.5639], ["C", 0.332, 0.9984, 0.565], ["C", 0.1685, 0.1683, 0.5639], ["C", 0.3318, 0.5046, 0.5627], ["C", 0.5045, 0.8337, 0.5635], ["C", 0.4979, 0.3322, 0.564], ["C", 0.6616, 0.6614, 0.5627], ["C", 0.8334, 0.0002, 0.5648], ["C", 0.6653, 0.165, 0.5652], ["C", 0.8322, 0.4998, 0.564], ["C", 0.9971, 0.832, 0.5635], ["C", 0.0002, 0.334, 0.5646], ["Si", 0.1667, 0.667, 0.5242], ["Si", 0.333, 0.9997, 0.5246], ["Si", 0.1673, 0.167, 0.5242], ["Si", 0.3331, 0.5014, 0.5236], ["Si", 0.5012, 0.8333, 0.524], ["Si", 0.4994, 0.3329, 0.5242], ["Si", 0.6653, 0.6654, 0.5236], ["Si", 0.833, 0.0002, 0.5246], ["Si", 0.6663, 0.1659, 0.5248], ["Si", 0.833, 0.5, 0.5242], ["Si", 0.9996, 0.8328, 0.524], ["Si", 0.9999, 0.3332, 0.5245], ["C", 0.1667, 0.5, 0.511], ["C", 0.3333, 0.8333, 0.511], ["C", 0.1667, 1.0, 0.511], ["C", 0.3333, 0.3333, 0.511], ["C", 0.5, 0.6667, 0.511], ["C", 0.5, 0.1667, 0.511], ["C", 0.6667, 0.5, 0.511], ["C", 0.8333, 0.8333, 0.511], ["C", 0.6667, 1.0, 0.511], ["C", 0.8333, 0.3333, 0.511], ["C", 0.0, 0.6667, 0.511], ["C", 0.0, 0.1667, 0.511], ["Si", 0.1667, 0.5, 0.4711], ["Si", 0.3333, 0.8333, 0.4711], ["Si", 0.1667, 1.0, 0.4711], ["Si", 0.3333, 0.3333, 0.4711], ["Si", 0.5, 0.6667, 0.4711], ["Si", 0.5, 0.1667, 0.4711], ["Si", 0.6667, 0.5, 0.4711], ["Si", 0.8333, 0.8333, 0.4711], ["Si", 0.6667, 1.0, 0.4711], ["Si", 0.8333, 0.3333, 0.4711], ["Si", 0.0, 0.6667, 0.4711], ["Si", 0.0, 0.1667, 0.4711], ["C", 0.1667, 0.6667, 0.4578], ["C", 0.3333, 0.0, 0.4578], ["C", 0.1667, 0.1667, 0.4578], ["C", 0.3333, 0.5, 0.4578], ["C", 0.5, 0.8333, 0.4578], ["C", 0.5, 0.3333, 0.4578], ["C", 0.6667, 0.6667, 0.4578], ["C", 0.8333, 0.0, 0.4578], ["C", 0.6667, 0.1667, 0.4578], ["C", 0.8333, 0.5, 0.4578], ["C", 0.0, 0.8333, 0.4578], ["C", 0.0, 0.3333, 0.4578], ["Si", 0.1667, 0.6667, 0.4181], ["Si", 0.3333, 0.0, 0.4181], ["Si", 0.1667, 0.1667, 0.4181], ["Si", 0.3333, 0.5, 0.4181], ["Si", 0.5, 0.8333, 0.4181], ["Si", 0.5, 0.3333, 0.4181], ["Si", 0.6667, 0.6667, 0.4181], ["Si", 0.8333, 0.0, 0.4181], ["Si", 0.6667, 0.1667, 0.4181], ["Si", 0.8333, 0.5, 0.4181], ["Si", 0.0, 0.8333, 0.4181], ["Si", 0.0, 0.3333, 0.4181], ["C", 1.0, 0.5, 0.405], ["C", 0.1667, 0.8333, 0.405], ["C", 0.0, 0.0, 0.405], ["C", 0.1667, 0.3333, 0.405], ["C", 0.3333, 0.6667, 0.405], ["C", 0.3333, 0.1667, 0.405], ["C", 0.5, 0.5, 0.405], ["C", 0.6667, 0.8333, 0.405], ["C", 0.5, 1.0, 0.405], ["C", 0.6667, 0.3333, 0.405], ["C", 0.8333, 0.6667, 0.405], ["C", 0.8333, 0.1667, 0.405], ["Si", 1.0, 0.5, 0.3651], ["Si", 0.1667, 0.8333, 0.3651], ["Si", 0.0, 0.0, 0.3651], ["Si", 0.1667, 0.3333, 0.3651], ["Si", 0.3333, 0.6667, 0.3651], ["Si", 0.3333, 0.1667, 0.3651], ["Si", 0.5, 0.5, 0.3651], ["Si", 0.6667, 0.8333, 0.3651], ["Si", 0.5, 1.0, 0.3651], ["Si", 0.6667, 0.3333, 0.3651], ["Si", 0.8333, 0.6667, 0.3651], ["Si", 0.8333, 0.1667, 0.3651], ["C", 0.1667, 0.6667, 0.3518], ["C", 0.3333, 0.0, 0.3518], ["C", 0.1667, 0.1667, 0.3518], ["C", 0.3333, 0.5, 0.3518], ["C", 0.5, 0.8333, 0.3518], ["C", 0.5, 0.3333, 0.3518], ["C", 0.6667, 0.6667, 0.3518], ["C", 0.8333, 0.0, 0.3518], ["C", 0.6667, 0.1667, 0.3518], ["C", 0.8333, 0.5, 0.3518], ["C", 0.0, 0.8333, 0.3518], ["C", 0.0, 0.3333, 0.3518], ["H", 0.1667, 0.6667, 0.3292], ["H", 0.3333, 0.0, 0.3292], ["H", 0.1667, 0.1667, 0.3292], ["H", 0.3333, 0.5, 0.3292], ["H", 0.5, 0.8333, 0.3292], ["H", 0.5, 0.3333, 0.3292], ["H", 0.6667, 0.6667, 0.3292], ["H", 0.8333, 0.0, 0.3292], ["H", 0.6667, 0.1667, 0.3292], ["H", 0.8333, 0.5, 0.3292], ["H", 0.0, 0.8333, 0.3292], ["H", 0.0, 0.3333, 0.3292], ["Si", 0.996, 0.494, 0.0003], ["Si", 0.1693, 0.8309, 0.0025], ["Si", 0.9993, 0.9951, 0.9997], ["Si", 0.1713, 0.3387, 0.0003], ["Si", 0.3307, 0.6608, 0.001], ["Si", 0.3317, 0.165, 0.0001], ["Si", 0.5054, 0.4996, 0.0011], ["Si", 0.6632, 0.8337, 0.9989], ["Si", 0.4966, 0.9986, 0.9996], ["Si", 0.6642, 0.3367, 0.0001], ["Si", 0.8397, 0.6739, 0.9994], ["Si", 0.8367, 0.1708, 0.0003], ["C", 0.164, 0.6608, 0.0137], ["C", 0.3339, 0.0011, 0.0139], ["C", 0.1647, 0.1667, 0.0119], ["C", 0.3386, 0.4998, 0.0142], ["C", 0.4971, 0.8321, 0.0128], ["C", 0.4979, 0.3308, 0.0143], ["C", 0.67, 0.6703, 0.0124], ["C", 0.8327, 0.0001, 0.0118], ["C", 0.6662, 0.1679, 0.0119], ["C", 0.8331, 0.5025, 0.0125], ["C", 0.0033, 0.8341, 0.0146], ["C", 0.0028, 0.3334, 0.0142], ["Si", 0.1656, 0.6648, 0.0533], ["Si", 0.3337, 0.0007, 0.0533], ["Si", 0.166, 0.1666, 0.0525], ["Si", 0.3344, 0.4998, 0.0534], ["Si", 0.4993, 0.8329, 0.0528], ["Si", 0.4993, 0.3324, 0.0534], ["Si", 0.6675, 0.6676, 0.0526], ["Si", 0.8332, 0.9999, 0.0524], ["Si", 0.6662, 0.1669, 0.0525], ["Si", 0.8334, 0.5009, 0.0527], ["Si", 0.0003, 0.8333, 0.0535], ["Si", 0.0008, 0.3333, 0.0533], ["C", 0.1667, 0.5, 0.0662], ["C", 0.3333, 0.8333, 0.0662], ["C", 0.1667, 1.0, 0.0662], ["C", 0.3333, 0.3333, 0.0662], ["C", 0.5, 0.6667, 0.0662], ["C", 0.5, 0.1667, 0.0662], ["C", 0.6667, 0.5, 0.0662], ["C", 0.8333, 0.8333, 0.0662], ["C", 0.6667, 1.0, 0.0662], ["C", 0.8333, 0.3333, 0.0662], ["C", 0.0, 0.6667, 0.0662], ["C", 0.0, 0.1667, 0.0662], ["Si", 0.1667, 0.5, 0.1061], ["Si", 0.3333, 0.8333, 0.1061], ["Si", 0.1667, 1.0, 0.1061], ["Si", 0.3333, 0.3333, 0.1061], ["Si", 0.5, 0.6667, 0.1061], ["Si", 0.5, 0.1667, 0.1061], ["Si", 0.6667, 0.5, 0.1061], ["Si", 0.8333, 0.8333, 0.1061], ["Si", 0.6667, 1.0, 0.1061], ["Si", 0.8333, 0.3333, 0.1061], ["Si", 0.0, 0.6667, 0.1061], ["Si", 0.0, 0.1667, 0.1061], ["C", 0.1667, 0.6667, 0.1193], ["C", 0.3333, 0.0, 0.1193], ["C", 0.1667, 0.1667, 0.1193], ["C", 0.3333, 0.5, 0.1193], ["C", 0.5, 0.8333, 0.1193], ["C", 0.5, 0.3333, 0.1193], ["C", 0.6667, 0.6667, 0.1193], ["C", 0.8333, 0.0, 0.1193], ["C", 0.6667, 0.1667, 0.1193], ["C", 0.8333, 0.5, 0.1193], ["C", 0.0, 0.8333, 0.1193], ["C", 0.0, 0.3333, 0.1193], ["Si", 0.1667, 0.6667, 0.1591], ["Si", 0.3333, 0.0, 0.1591], ["Si", 0.1667, 0.1667, 0.1591], ["Si", 0.3333, 0.5, 0.1591], ["Si", 0.5, 0.8333, 0.1591], ["Si", 0.5, 0.3333, 0.1591], ["Si", 0.6667, 0.6667, 0.1591], ["Si", 0.8333, 0.0, 0.1591], ["Si", 0.6667, 0.1667, 0.1591], ["Si", 0.8333, 0.5, 0.1591], ["Si", 0.0, 0.8333, 0.1591], ["Si", 0.0, 0.3333, 0.1591], ["C", 1.0, 0.5, 0.1722], ["C", 0.1667, 0.8333, 0.1722], ["C", 0.0, 0.0, 0.1722], ["C", 0.1667, 0.3333, 0.1722], ["C", 0.3333, 0.6667, 0.1722], ["C", 0.3333, 0.1667, 0.1722], ["C", 0.5, 0.5, 0.1722], ["C", 0.6667, 0.8333, 0.1722], ["C", 0.5, 1.0, 0.1722], ["C", 0.6667, 0.3333, 0.1722], ["C", 0.8333, 0.6667, 0.1722], ["C", 0.8333, 0.1667, 0.1722], ["Si", 1.0, 0.5, 0.2121], ["Si", 0.1667, 0.8333, 0.2121], ["Si", 0.0, 0.0, 0.2121], ["Si", 0.1667, 0.3333, 0.2121], ["Si", 0.3333, 0.6667, 0.2121], ["Si", 0.3333, 0.1667, 0.2121], ["Si", 0.5, 0.5, 0.2121], ["Si", 0.6667, 0.8333, 0.2121], ["Si", 0.5, 1.0, 0.2121], ["Si", 0.6667, 0.3333, 0.2121], ["Si", 0.8333, 0.6667, 0.2121], ["Si", 0.8333, 0.1667, 0.2121], ["C", 0.1667, 0.6667, 0.2254], ["C", 0.3333, 0.0, 0.2254], ["C", 0.1667, 0.1667, 0.2254], ["C", 0.3333, 0.5, 0.2254], ["C", 0.5, 0.8333, 0.2254], ["C", 0.5, 0.3333, 0.2254], ["C", 0.6667, 0.6667, 0.2254], ["C", 0.8333, 0.0, 0.2254], ["C", 0.6667, 0.1667, 0.2254], ["C", 0.8333, 0.5, 0.2254], ["C", 0.0, 0.8333, 0.2254], ["C", 0.0, 0.3333, 0.2254], ["H", 0.1667, 0.6667, 0.2479], ["H", 0.3333, 0.0, 0.2479], ["H", 0.1667, 0.1667, 0.2479], ["H", 0.3333, 0.5, 0.2479], ["H", 0.5, 0.8333, 0.2479], ["H", 0.5, 0.3333, 0.2479], ["H", 0.6667, 0.6667, 0.2479], ["H", 0.8333, 0.0, 0.2479], ["H", 0.6667, 0.1667, 0.2479], ["H", 0.8333, 0.5, 0.2479], ["H", 0.0, 0.8333, 0.2479], ["H", 0.0, 0.3333, 0.2479], ["O", 0.7535, 0.3569, 0.8497], ["O", 0.1902, 0.3696, 0.9657], ["O", 0.3198, 0.1984, 0.8048], ["O", 0.9211, 0.6712, 0.8658], ["O", 0.6824, 0.6633, 0.6508], ["O", 0.5152, 0.9158, 0.7004], ["O", 0.7404, 0.7444, 0.7513], ["B", 0.3601, 0.4771, 0.6784], ["B", 0.4489, 0.2027, 0.8005], ["O", 0.9651, 0.023, 0.7031], ["B", 0.1864, 0.854, 0.9413], ["O", 0.5558, 0.2751, 0.8199], ["B", 0.9172, 0.3283, 0.9523], ["O", 0.5673, 0.4251, 0.762], ["O", 0.017, 0.8658, 0.6488], ["O", 0.843, 0.1757, 0.613], ["B", 0.0323, 0.5411, 0.6384], ["O", 0.3637, 0.6681, 0.8226], ["O", 0.2282, 0.1489, 0.9212], ["B", 0.3646, 0.5691, 0.8048], ["B", 0.4496, 0.9927, 0.7082], ["B", 0.2758, 0.0515, 0.6847], ["B", 0.3673, 0.1812, 0.6403], ["B", 0.2553, 0.4212, 0.7275], ["O", 0.421, 0.8315, 0.654], ["O", 0.8521, 0.1966, 0.966], ["O", 0.7591, 0.6458, 0.8074], ["Ti", 0.8795, 0.2503, 0.6495], ["O", 0.75, 0.7372, 0.8523], ["O", 0.5558, 0.8896, 0.8641], ["O", 0.3221, 0.4189, 0.6523], ["O", 0.9712, 0.0651, 0.6531], ["O", 0.9293, 0.2463, 0.7559], ["O", 0.1517, 0.8309, 0.6118], ["B", 0.9409, 0.4651, 0.7985], ["B", 0.8544, 0.0204, 0.9025], ["B", 0.3431, 0.2115, 0.9385], ["B", 0.8601, 0.8781, 0.7492], ["B", 0.9705, 0.836, 0.9532], ["O", 0.7672, 0.3756, 0.8988], ["O", 0.4862, 0.6124, 0.7889], ["O", 0.0306, 0.4335, 0.654], ["Ti", 0.3841, 0.7219, 0.8589], ["O", 0.0108, 0.4664, 0.883], ["O", 0.9997, 0.0815, 0.9049], ["B", 0.0442, 0.9675, 0.7147], ["B", 0.9584, 0.1367, 0.7589], ["O", 0.1947, 0.3151, 0.893], ["B", 0.4204, 0.8317, 0.6254], ["O", 0.8677, 0.7049, 0.965], ["O", 0.7963, 0.0539, 0.8804], ["O", 0.4628, 0.4871, 0.6103], ["O", 0.0175, 0.5473, 0.821], ["B", 0.8826, 0.0228, 0.8238], ["B", 0.6022, 0.6981, 0.668], ["B", 0.5218, 0.8649, 0.6748], ["O", 0.8499, 0.9965, 0.7567], ["O", 0.2868, 0.518, 0.9245], ["O", 0.5204, 0.4866, 0.9667], ["O", 0.3985, 0.2129, 0.7382], ["Ti", 0.0444, 0.6064, 0.8571], ["O", 0.4856, 0.9939, 0.9655], ["O", 0.9974, 0.9645, 0.9656], ["O", 0.6659, 0.339, 0.6108], ["B", 0.0335, 0.3913, 0.7565], ["O", 0.0539, 0.6672, 0.6502], ["B", 0.7243, 0.4065, 0.874], ["O", 0.3312, 0.1647, 0.6124], ["O", 0.7729, 0.9189, 0.9226], ["O", 0.3974, 0.042, 0.6873], ["B", 0.7016, 0.3357, 0.8225], ["O", 0.9858, 0.8882, 0.7385], ["B", 0.9362, 0.0787, 0.6804], ["O", 0.4858, 0.9642, 0.6117], ["B", 0.4415, 0.9199, 0.9404], ["B", 0.7211, 0.7123, 0.6239], ["B", 0.0707, 0.7867, 0.6361], ["O", 0.0972, 0.1706, 0.7665], ["O", 0.4654, 0.1277, 0.779], ["O", 0.3287, 0.1601, 0.9658], ["O", 0.9765, 0.4608, 0.966], ["O", 0.0153, 0.0045, 0.6099], ["O", 0.3132, 0.8914, 0.9273], ["B", 0.7786, 0.6364, 0.8644], ["B", 0.0078, 0.9798, 0.6378], ["O", 0.7528, 0.0071, 0.8324], ["B", 0.652, 0.8818, 0.9381], ["O", 0.8822, 0.8993, 0.8147], ["O", 0.9262, 0.3241, 0.924], ["O", 0.8703, 0.1588, 0.6827], ["O", 0.6339, 0.8381, 0.6697], ["B", 0.4363, 0.1202, 0.751], ["O", 0.4904, 0.597, 0.6842], ["O", 0.1989, 0.3575, 0.6103], ["O", 0.5348, 0.8865, 0.9272], ["O", 0.3457, 0.5567, 0.8772], ["O", 0.8086, 0.6705, 0.6102], ["O", 0.0084, 0.1514, 0.8222], ["O", 0.358, 0.4127, 0.743], ["O", 0.6771, 0.8016, 0.6112], ["O", 0.154, 0.4444, 0.74], ["B", 0.3303, 0.4256, 0.624], ["O", 0.3488, 0.7003, 0.6112], ["O", 0.7931, 0.3723, 0.8], ["O", 0.2503, 0.4302, 0.8035], ["O", 0.2577, 0.4133, 0.6988], ["O", 0.3174, 0.6331, 0.9669], ["O", 0.6727, 0.5026, 0.8728], ["O", 0.2598, 0.1126, 0.6602], ["B", 0.6334, 0.2952, 0.638], ["O", 0.4487, 0.0184, 0.7361], ["B", 0.5555, 0.3915, 0.9539], ["B", 0.4408, 0.3502, 0.7473], ["B", 0.1405, 0.1849, 0.9064], ["Ti", 0.1744, 0.2368, 0.8009], ["O", 0.1819, 0.8196, 0.9691], ["B", 0.2741, 0.4597, 0.8982], ["B", 0.9019, 0.3888, 0.9016], ["O", 0.4762, 0.3216, 0.9304], ["O", 0.1722, 0.9885, 0.7048], ["Ti", 0.6406, 0.6061, 0.7769], ["O", 0.9987, 0.5143, 0.6104], ["O", 0.06, 0.8408, 0.9312], ["O", 0.6506, 0.8322, 0.9649], ["O", 0.7302, 0.2818, 0.6543], ["B", 0.7968, 0.7627, 0.8247], ["B", 0.264, 0.5042, 0.9523], ["O", 0.5045, 0.2645, 0.6498], ["B", 0.6983, 0.9807, 0.8593], ["O", 0.6498, 0.3539, 0.9657], ["O", 0.0154, 0.4825, 0.7739], ["O", 0.2296, 0.7455, 0.8636]]}, "definitions": "The barrier for holes is the channel's valence edge less the insulator's, and that for electrons is the insulator's conduction edge less the channel's. By our own rule, the glass's valence edge passes over one filled level for every 20 anions, which in oxides usually puts it 0.2 to 0.7 eV under the highest, and with nitrogen can put it further. Its conduction edge passes over up to as many empty levels that are spread over fewer than ten atoms.", "run_times": ["r²SCAN and HSE06 on the channel's crystal (8 atoms): 8 s on 16 vCPUs (Intel Xeon).", "melt, quench and vibrations of the glass with PET-MAD, 6 runs (130 atoms): 2,050 to 2,421 s each on 4 vCPUs (Intel Xeon).", "r²SCAN relaxation of the glass in the DFT code, 6 runs (130 atoms): 234 to 874 s each on 16 vCPUs (AMD EPYC).", "levels of the glass in the DFT code, once with HSE06 and twice with dielectric-dependent PBE0, 6 runs (130 atoms): 256 to 439 s each on 16 vCPUs (AMD EPYC).", "melt and quench of the insulator on the channel with PET-MAD, 10 runs (300 atoms): 1,694 to 3,412 s each on 16 vCPUs (AMD EPYC).", "r²SCAN relaxation of the stack in the DFT code, 10 runs (396 atoms): 283 to 618 s each on 16 vCPUs (Intel Xeon)."]}